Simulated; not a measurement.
{"formula": "MnPdPtGa", "space_group": "I-4m2", "property": "relaxed structure and formation energy", "method": {"name": "r²SCAN", "program": "our DFT code", "known_error": "On magnetic metals in our tests, it missed measured formation enthalpies by 0.08 eV per atom and volumes by 2% on average. Its competing phases and elements may have used any of our builds. Put on one zero, their energies agreed within 0.13 meV per atom in nine of ten, but about one magnetic run in fifty ended in another state."}, "notes": ["A learned potential took the relaxation's first steps, and DFT finished it. No distortion of lower symmetry was looked for, except any that an order of spins or orbitals brings, so the crystal may be unstable against one.", "The values with spin–orbit coupling rest on a further run, with no atom moved and the spins started along c. All the others leave it out. In our tests on six compounds, our DFT code and VASP differed by 0.01 eV per atom on average in the coupling's effect on the formation energy.", "The hull is built from a list of measured and predicted phases of these elements, in the same method. Most of those were relaxed by a learned potential and then loosely by DFT, which in a few left the potential's cell as it was.", "In our tests the cohesive energies of 22 transition metals missed by 0.4 eV per atom on average, and a compound carries its elements' errors in proportion.", "The states at the Fermi level are averaged over about 0.1 eV.", "Our list of phases has no other structure of this formula, so none was compared.", "r²SCAN can give a metal moments that are too large, or that the real one lacks, and can choose the wrong order."], "caution": "Some of these results are doubtful; see the notes after them.", "values": {"formation_energy_eV_per_atom": -0.654, "energy_above_hull_meV_per_atom": 54, "cohesive_energy_eV_per_atom": 4.62, "band_gap_eV": 0.0, "states_at_fermi_level_per_eV_per_atom": 0.29, "unenhanced_sommerfeld_coefficient_mJ_per_K2_per_mol_of_atoms": 0.67, "density_g_per_cm3": 12.04, "volume_Å3_per_atom": 14.69, "magnetic_order": "antiferromagnetic", "kind_of_order_is_decided_in_this_method": true, "net_moment_μB_per_formula_unit": 0.0, "formation_energy_with_spin_orbit_eV_per_atom": -0.638, "band_gap_with_spin_orbit_eV": 0.0, "states_at_fermi_level_with_spin_orbit_per_eV_per_atom": 0.29, "dimensions_of_bonding": 3, "is_polar": false, "nearest_neighbours_Å": {"Mn–Pd": 2.68, "Mn–Pt": 2.68, "Pd–Ga": 2.68}, "neighbours": {"Mn": "4 Pd at 2.68 Å, 4 Pt at 2.68 Å and 2 Ga at 2.87 Å", "Pd": "4 Mn at 2.68 Å, 4 Ga at 2.68 Å and 2 Pt at 2.87 Å", "Pt": "4 Mn at 2.68 Å, 4 Ga at 2.68 Å and 2 Pd at 2.87 Å", "Ga": "4 Pd at 2.68 Å, 4 Pt at 2.68 Å and 2 Mn at 2.87 Å"}, "lowest_mixture_of_other_formulas": [{"formula": "PdGa", "space_group": "P2_13", "share_of_atoms": 0.5, "formation_energy_eV_per_atom": -0.656, "structure_is_from": "the Materials Project"}, {"formula": "MnPt", "space_group": "P4/mmm", "share_of_atoms": 0.5, "formation_energy_eV_per_atom": -0.76, "structure_is_from": "the Materials Project"}], "energy_above_that_mixture_meV_per_atom": 54}, "structure": {"cell": {"a": 4.528, "c": 5.733}, "sites": [["Mn", "2a", 0, 0, 0], ["Pd", "2c", 0, 0.5, 0.25], ["Pt", "2d", 0, 0.5, 0.75], ["Ga", "2b", 0, 0, 0.5]], "relaxed_in": "r²SCAN", "before_relaxation": {"source": "a calculated one from the Alexandria database", "space_group": "F-43m", "cell": {"a": 6.202}, "sites": [["Mn", "4a", 0, 0, 0], ["Pd", "4c", 0.25, 0.25, 0.25], ["Pt", "4d", 0.75, 0.75, 0.75], ["Ga", "4b", 0.5, 0.5, 0.5]]}}, "notes_on_the_results": {"notes": ["In a separate calculation of its elastic constants at 0 K, a strain lowered the structure's energy, so it came out mechanically unstable. These values are for it undistorted.", "The crystal's relaxation began in space group F-43m with 4 atoms in the primitive cell, and didn't keep that symmetry.", "The formation energy is relative to antiferromagnetic δ-Mn (lower in r²SCAN than its usual form), fcc Pd (ferromagnetic in r²SCAN, unlike the real metal; the moments lower that metal by about 10 meV per Pd atom), fcc Pt and α-Ga.", "Against the structure on which the magnetic orders were first compared, the lowest one's relaxation strains the crystal by up to 7.4%.", "Its electrons could fill whole bands, but these overlap the next by at least 1.50 eV."]}, "run_times": {"relaxation_and_ground_state": ["The learned potential PET-OMat, first guess at the structure, which DFT may not use (4 atoms): 12 s on 4 vCPUs (AMD EPYC).", "Our DFT code, r²SCAN single point, 5 runs (spin-polarised): from 9 s (4 atoms, 6×6×6 k-mesh) to 30 s (8 atoms, 512 k-points, light settings) on 4 vCPUs (Intel Xeon), summing to 91 s.", "Our DFT code, r²SCAN single point, 5 runs (spin-polarised): from 12 s (16 atoms, 256 k-points, light settings) to 40 s (16 atoms, 1,024 k-points) on 16 vCPUs, summing to 2.5 min.", "Our DFT code, r²SCAN relaxation (4 atoms, 9×9×9 k-mesh, spin-polarised, 4 steps): 13 s on 4 vCPUs (Intel Xeon).", "Our DFT code, r²SCAN relaxation, 5 runs (spin-polarised): from 8 s (4 atoms, 15×15×15 k-mesh, 4 steps) to 2.0 min (16 atoms, 1,024 k-points, 10 steps) on 16 vCPUs (AMD EPYC), summing to 3.8 min.", "Our DFT code, r²SCAN single point with band energies (16 atoms, 1,024 k-points, bands at 90 k-points, spin-polarised): 87 s on 16 vCPUs (Intel Xeon).", "Our DFT code, r²SCAN single point with density of states (16 atoms, 75 k-points, 600-point k-mesh for the density of states, spin-polarised): 34 s on 16 vCPUs (AMD EPYC).", "Our DFT code, r²SCAN+SOC single point with density of states (16 atoms, 75 k-points, 600-point k-mesh for the density of states): 44 s on 16 vCPUs (AMD EPYC).", "Together these used 2.5 vCPU-hours."]}}